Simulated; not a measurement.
{"formula": "RuAsTe", "space_group": "P2_1", "property": "effective masses", "method": {"name": "r²SCAN without spin–orbit coupling or phonons, as the bare bands' conductivity masses, averaged over each edge's carriers at 300 K", "program": "The DFT code and BoltzTraP2 26.3.1", "known_error": "We have no test on the edges of a gap that may lie between d levels, whose masses depend strongly on the functional."}, "notes": ["A carrier's mass is the harmonic mean over directions.", "The distance to the next band is the least at one k-point, among the states within 0.1 eV of the edge.", "Spin–orbit coupling on its heavy atoms can change the masses markedly.", "Coordinates of k are in the reciprocal axes of the conventional cell."], "caution": "The crystal's structure or ground state is in some doubt; see the notes after the results.", "values": {"electron_mass_mₑ": 1.5, "electron_masses_by_direction_mₑ": {"along b": 1.2, "at 6° from a": 1.4, "at 6° from the normal to the ab plane": 2.2}, "electron_density_of_states_mass_mₑ": 4.3, "effective_density_of_conduction_states_at_300_K_per_cm3": 2.3e+20, "conduction_bottom_at": "Γ", "distance_to_the_next_conduction_band_eV": 0.0, "hole_mass_mₑ": 1.1, "hole_masses_by_direction_mₑ": {"at 12° from a": 0.62, "along b": 1.2, "at 12° from the normal to the ab plane": 3.4}, "hole_density_of_states_mass_mₑ": 1.2, "effective_density_of_valence_states_at_300_K_per_cm3": 3.5e+19, "valence_top_at": "zone-boundary point k = (0.5, 0, 0)", "distance_to_the_next_valence_band_eV": 0.17}, "structure": {"cell": {"a": 6.37, "b": 6.333, "c": 6.458, "beta": 113.32}, "sites": [["Ru", "2a", 0.2182, 0, 0.4665], ["Ru", "2a", 0.2312, 0.4988, 0.9495], ["As", "2a", 0.1501, 0.3526, 0.5772], ["As", "2a", 0.3534, 0.8596, 0.8699], ["Te", "2a", 0.1607, 0.1251, 0.0689], ["Te", "2a", 0.3476, 0.621, 0.3788]], "relaxed_in": "r²SCAN", "starting_structure": "a calculated one from the Alexandria database"}, "ground_state": {"method": "r²SCAN", "program": "dft", "energy_above_hull_meV_per_atom": 82, "magnetic_order": "none"}, "notes_on_the_results": {"notes": ["The remaining notes are on the crystal's structure and ground state.", "The crystal lies 82 meV per atom above another structure of this formula, one from the Materials Project in space group P2_1/c.", "Without spin–orbit coupling, a narrow gap in r²SCAN of a compound of Sb, Te, Hg or Tl can be too wide as well as too narrow."]}, "run_times": {"this_property": ["r²SCAN single point with band energies, 5 runs (12 atoms, 96 k-points): from 13 s (bands at 75 k-points) to 71 s (bands at 320 k-points) on 16 vCPUs, summing to 3.0 min.", "r²SCAN single point with band energies (12 atoms, 96 k-points, bands at 41 k-points): 87 s on 4 vCPUs (Intel Xeon).", "BoltzTraP2, band interpolation and Boltzmann transport (12 atoms, 8 bands, 621 irreducible k-points): 32 s on 4 vCPUs (Intel Xeon).", "Together these used 57 vCPU-minutes."]}}